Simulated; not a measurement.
{"formula": "C5H13N3O3", "space_group": "P-1", "property": "refractive index and optical absorption", "method": {"name": "r²SCAN+rVV10 by independent particles, moved to HSE06's gap, without excitons, local fields, phonons or spin–orbit coupling", "program": "dft", "known_error": "In our tests on three crystals of molecules or rare-gas atoms the refractive index was 6 to 9% too high, partly because their relaxed cells are denser than the measured ones."}, "notes": ["Local fields, which are strong in a molecule or a molecular ion, would lower the index most along its bonds, and can halve the birefringence, though they hardly changed a carbonate's.", "The nitrate ion also absorbs light near 4.1 eV, by an excitation within the ion, which a band gap leaves out (in water at 303 nm: Holliman et al., 2017, Sci. Rep. 7, 11105).", "The onsets rest on HSE06's gap, which is too narrow in such crystals, and leave out excitons, which lower a real edge and so take back much of that error, or reverse it. In our two tests, that gap lay 0.3 and 0.4 eV above the measured edge of absorption.", "Coordinates of k are in the reciprocal axes of the conventional cell.", "The remaining notes are on the crystal's structure and ground state.", "In a crystal of molecules, the gap in r²SCAN+rVV10 was typically 35 to 45% narrower than by G₀W₀ in our tests."], "caution": "Some of these results are doubtful; see the notes after them.", "structure": {"cell": {"a": 6.396, "b": 6.693, "c": 10.122, "alpha": 77.2, "beta": 77.48, "gamma": 82.1}, "sites": [["C", "2i", 0.0202, 0.3024, 0.3388], ["C", "2i", 0.1251, 0.8194, 0.7025], ["C", "2i", 0.1318, 0.7498, 0.8567], ["C", "2i", 0.2851, 0.8652, 0.9014], ["C", "2i", 0.2884, 0.7975, 0.0547], ["H", "2i", -0.0308, 0.7719, 0.9177], ["H", "2i", 0.0643, 0.591, 0.3581], ["H", "2i", 0.0698, 0.9825, 0.679], ["H", "2i", 0.129, 0.8254, 0.117], ["H", "2i", 0.1868, 0.4429, 0.6744], ["H", "2i", 0.182, 0.5846, 0.8789], ["H", "2i", 0.2377, 0.0579, 0.3775], ["H", "2i", 0.239, 1.0311, 0.8763], ["H", "2i", 0.3069, 0.2946, 0.3955], ["H", "2i", 0.2865, 0.7985, 0.6413], ["H", "2i", 0.3383, 0.633, 0.0817], ["H", "2i", 0.3989, 0.8803, 0.0863], ["H", "2i", 0.4467, 0.8401, 0.8403], ["O", "2i", 0.2381, 0.7761, 0.3837], ["O", "2i", 0.4348, 0.1825, 0.6088], ["O", "2i", 0.496, 0.5373, 0.3415], ["N", "2i", 0.0347, 0.5003, 0.6634], ["N", "2i", 0.2037, 0.2129, 0.3706], ["N", "2i", 0.4347, 0.7102, 0.3724]], "relaxed_in": "r²SCAN+rVV10", "starting_structure": "a measured one from the Crystallography Open Database"}, "values": {"refractive_index_at_long_wavelengths": 1.56, "electronic_permittivity": 2.44, "refractive_index_at_589_nm": 1.58, "refractive_index_at_589_nm_by_polarisation": {"at 28° from c": 1.47, "at 40° from a": 1.62, "at 46° from b": 1.64}, "birefringence_at_long_wavelengths": 0.163, "birefringence_at_589_nm": 0.175, "abbe_number": 52, "onset_of_direct_absorption_at_1_per_μm_eV": 6.28, "onset_above_band_gap_eV": 0.59, "onset_of_direct_absorption_at_10_per_μm_eV": 6.36, "direct_absorption_at_589_nm_per_μm": 0, "efficiency_of_an_ideal_solar_cell_0.5_μm_thick_by_direct_absorption_percent": 0.0}, "ground_state": {"method": "r²SCAN+rVV10", "program": "dft", "energy_above_hull_meV_per_atom": 253, "magnetic_order": "none"}, "notes_on_the_results": {"notes": ["Every transition is moved up by 1.51 eV, which makes the least direct gap 5.72 eV, as in HSE06. The band gap in HSE06 is 5.69 eV, and without phonons nothing is absorbed between the two.", "The transition across r²SCAN+rVV10's least direct gap, at a point near k = (0.37, 0.38, 0.65), is forbidden or nearly so: its Kane energy 2|p|²/m is under 0.01 eV. The first transition at that point whose mean Kane energy is 1 eV or more lies 1.37 eV higher.", "Direct absorption that is under 1 per μm, but can still matter in a thick piece, begins at the least direct gap of 5.72 eV.", "Some polarisation reaches 1 per μm at 5.75 eV, but from 5.98 to 6.26 eV none does, and only at 6.37 eV do they all. The first polarisation lies at 42° from a and the last perpendicular to the ab plane, 56° apart. In between, the strongest absorption falls back to 0.00 per μm, at 6.13 eV.", "Up to 13 eV, the mean ε₂, smoothed by 0.1 eV, has peaks of 0.43 at 6.4 eV, 4.1 at 7.1 eV and 1.1 at 8.9 eV.", "A weaker band lies below the main absorption, and the onset at 1 per μm may be either's.", "The remaining notes are on the crystal's structure and ground state.", "Its volume ends 5% smaller than in the measured structure from which it began. The calculation leaves out thermal and zero-point expansion."]}, "run_times": {"this_property": ["HSE06 single point with band energies (48 atoms, 18 k-points, bands at 8 k-points): 24 s on 16 vCPUs (AMD EPYC).", "r²SCAN+rVV10 single point with independent-particle optics (48 atoms, 60 k-points, 173 bands, k·p interpolation between the k-points): 35 s on 16 vCPUs (AMD EPYC).", "r²SCAN+rVV10 single point with independent-particle optics (48 atoms, 60 k-points, 1 k-point for the optics, 70 empty bands): 30 s on 16 vCPUs (AMD EPYC).", "Together these used 24 vCPU-minutes."]}}